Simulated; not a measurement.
{"formula": "PtP2", "space_group": "Pa-3", "property": "point defect", "of": {"defect": "As on P's site"}, "method": {"name": "r²SCAN supercell at one k-point, searched from several starting structures in PBEsol, corrected for its size, and set against HSE06's band edges", "program": "VASP 6.6.1, with our DFT code for the band edges and the permittivity, and pydefect 0.10.1 for the correction", "known_error": "This sort of defect wasn't checked systematically, but donors' levels deeper than 0.1 eV were 0.4 eV from measured ones on average, and anion vacancies' 0.6 eV; formation energies were 0.5 eV off for Schottky and Frenkel pairs, nearly all in halides, and a like calculation of neutral oxygen vacancies was 0.8 eV off."}, "notes": ["An electron that might trap itself beside it wasn't sought. Only the nearest neighbours are listed, so longer bonds may be left out.", "The remaining notes are on the crystal's structure and ground state.", "The gap in r²SCAN is typically 20 to 30% too narrow, by our tests."], "caution": "The crystal's structure or ground state is in some doubt; see the notes after the results.", "values": {"host_band_gap_eV": 1.68, "stable_charges": [0], "transition_levels": [], "formation_energy_with_fermi_level_at_valence_band_top_eV": {"0": 0.18}, "formation_energy_with_fermi_level_in_mid_gap_eV": 0.18, "growth_for_these_energies": {"favours_the_defect": "most", "chemical_potentials_from_elements_at_0_K_eV": {"As": -0.8, "P": -1.1}, "in_equilibrium_with": ["solid PtAs₂ from the Materials Project"]}}, "structure": {"cell": {"a": 5.725}, "sites": [["Pt", "4a", 0, 0, 0], ["P", "8c", 0.39, 0.39, 0.39]], "relaxed_in": "r²SCAN", "starting_structure": "a measured one from the Crystallography Open Database"}, "ground_state": {"method": "r²SCAN", "program": "our DFT code", "energy_above_hull_meV_per_atom": 0, "magnetic_order": "none"}, "notes_on_the_results": {"notes": ["Charges from +2 to −2 were calculated, in a supercell of 48 atoms whose images lie 9.9 Å apart. There, at one mean-value k-point, away from Γ, VASP relaxed 15 defect structures with PBEsol, and then, with r²SCAN, the best at each charge that the defect held. A relaxation stops, often at its first step in the second functional, once it is predicted to gain under 4 meV more in the first or 8 meV in the second, and that gain is counted. One that runs out of steps may have up to 50 meV left. The size correction (after Kumagai and Oba) uses a static permittivity of 19.9.", "Aligned by the mean electrostatic potential, HSE06's valence-band top lies 0.25 eV below r²SCAN's, and its conduction-band bottom 0.11 eV above r²SCAN's, whose gap is 1.32 eV with the supercell's settings. These values leave out spin–orbit coupling, which hardly changes the ground state's gap. Unless it is said below, a deep level stays put while those edges move, so its depth changes by that edge's shift.", "The defect is neutral at every Fermi level, with no level in the gap.", "At a charge of 0, it has 1 P at 2.27 Å and 3 Pt at 2.46 Å, where P had 1 P at 2.18 Å and 3 Pt at 2.40 Å.", "The remaining notes are on the crystal's structure and ground state.", "Learned potentials relaxed some other structures of this formula and put them higher, and DFT didn't calculate them, so one may still be lower."]}, "run_times": {"this_property": ["Our DFT code, r²SCAN single point (12 atoms, 54 k-points): 6 s on 4 vCPUs (AMD EPYC).", "Our DFT code, HSE06 single point with band energies (12 atoms, 5×5×5 k-mesh, bands at 4 k-points): 63 s on 16 vCPUs (AMD EPYC).", "Our DFT code, r²SCAN single point with band energies (12 atoms, 5×5×5 k-mesh, bands at 4 k-points): 5 s on 4 vCPUs (AMD EPYC).", "Our DFT code, r²SCAN DFPT Γ-point phonons, permittivity and Born charges with their ground state (12 atoms, 5×5×5 k-mesh, 8×8×8 k-mesh for the density and further k-points of its own for the field's response): 48 s on 16 vCPUs (AMD EPYC).", "pydefect, finite-size charge corrections, 12 runs: 2 s each on 4 vCPUs (Intel Xeon), summing to 24 s.", "Its runs, timed or not, include those on the perfect crystal, and any on an element, but not those behind its hull of competing phases."]}}